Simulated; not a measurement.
{"formula": "Ag5Au2Ga2", "space_group": "C2/m", "property": "relaxed structure and formation energy", "method": {"name": "r²SCAN", "program": "dft", "known_error": "On alloys and other crystals with few anions or none in our tests, it missed measured formation enthalpies by 0.05 eV per atom and volumes by 1.5% on average. Its competing phases and elements may have used any of our builds. Put on one zero, their energies agreed within 0.13 meV per atom in nine of ten, but about one magnetic run in fifty ended in another state."}, "notes": ["A learned potential took the relaxation's first steps, and DFT finished it. No distortion of lower symmetry was looked for, except any that an order of spins or orbitals brings, so the crystal may be unstable against one.", "The values with spin–orbit coupling rest on a further run, with no atom moved. All the others leave it out.", "The hull is built from a list of measured and predicted phases of these elements, in the same method. Most of those were relaxed by a learned potential and then loosely by DFT, which in a few left the potential's cell as it was.", "In our tests the cohesive energies of 22 transition metals missed by 0.4 eV per atom on average, and a compound carries its elements' errors in proportion.", "The states at the Fermi level are averaged over about 0.1 eV.", "A label such as Ag1 counts that element's sites, in the structure's order.", "The formation energy is relative to fcc Ag, fcc Au and α-Ga.", "Our list of phases has no other structure of this formula, so none was compared."], "values": {"formation_energy_eV_per_atom": -0.027, "energy_above_hull_meV_per_atom": 76, "cohesive_energy_eV_per_atom": 3.01, "band_gap_eV": 0.0, "states_at_fermi_level_per_eV_per_atom": 0.29, "unenhanced_sommerfeld_coefficient_mJ_per_K2_per_mol_of_atoms": 0.67, "density_g_per_cm3": 11.11, "volume_Å3_per_atom": 17.82, "magnetic_order": "none", "formation_energy_with_spin_orbit_eV_per_atom": -0.028, "band_gap_with_spin_orbit_eV": 0.0, "states_at_fermi_level_with_spin_orbit_per_eV_per_atom": 0.29, "dimensions_of_bonding": 3, "is_polar": false, "nearest_neighbours_Å": {"Ag–Ga": 2.62, "Au–Ga": 2.66, "Ag–Ag": 2.79}, "neighbours": {"Ag1": "6 Ag at 2.79 Å, 2 Ga at 2.81 Å and 4 Au at 3.09 Å [cuboctahedron]", "Ag2": "4 Ga (1 at 2.62, 2 at 2.87 and 1 at 2.88 Å), 2 Au at 2.91 Å and 4 Ag (2 at 2.93, 1 at 3.03 and 1 at 3.04 Å)", "Ag3": "6 Ag (3 at 2.79, 2 at 2.97 and 1 at 3.03 Å), 4 Au (3 at 2.85 and 1 at 3.16 Å) and 2 Ga at 2.87 Å [cuboctahedron]", "Au": "3 Ga (2 at 2.66 and 1 at 2.72 Å) and 8 Ag at 2.85 to 3.16 Å", "Ga": "7 Ag at 2.62 to 2.88 Å and 3 Au (2 at 2.66 and 1 at 2.72 Å)"}, "lowest_mixture_of_other_formulas": [{"formula": "Ag8Au", "space_group": "I4/mmm", "share_of_atoms": 0.4, "formation_energy_eV_per_atom": -0.03, "structure_is_from": "Alexandria"}, {"formula": "AuGa2", "space_group": "Fm-3m", "share_of_atoms": 0.333, "formation_energy_eV_per_atom": -0.225, "structure_is_from": "the Materials Project"}, {"formula": "Ag3Au", "space_group": "Pm-3m", "share_of_atoms": 0.267, "formation_energy_eV_per_atom": -0.059, "structure_is_from": "the Materials Project"}], "energy_above_that_mixture_meV_per_atom": 76}, "structure": {"cell": {"a": 8.509, "b": 4.062, "c": 9.367, "beta": 97.76}, "sites": [["Ag", "2a", 0, 0, 0], ["Ag", "4i", 0.1693, 0, 0.5761], ["Ag", "4i", 0.2915, 0, 0.8953], ["Au", "4i", 0.4201, 0, 0.2278], ["Ga", "4i", 0.119, 0, 0.2943]], "relaxed_in": "r²SCAN", "before_relaxation": {"source": "a calculated one from the Alexandria database", "space_group": "C2/m", "cell": {"a": 8.594, "b": 4.158, "c": 9.358, "beta": 97.43}, "sites": [["Ag", "2a", 0, 0, 0], ["Ag", "4i", 0.1733, 0, 0.5785], ["Ag", "4i", 0.2931, 0, 0.8961], ["Au", "4i", 0.418, 0, 0.2273], ["Ga", "4i", 0.1159, 0, 0.2942]]}}, "notes_on_the_results": {"notes": ["No lower state came from starting with parallel or opposed spins."]}, "run_times": {"relaxation_and_ground_state": ["The learned potential PET-MAD, first guess at the structure, which DFT may not use (9 atoms): 12 s on 4 vCPUs (AMD EPYC).", "r²SCAN single point, 4 runs (9 atoms): from 12 s (72 k-points, spin-polarised) to 17 s (240 k-points, light settings) on 4 vCPUs, summing to 56 s.", "r²SCAN single point, 9 runs: from 7 s (9 atoms, 225 k-points, spin-polarised, light settings) to 27 s (18 atoms, 120 k-points, spin-polarised, light settings) on 16 vCPUs (AMD EPYC), summing to 2.0 min.", "r²SCAN relaxation, 2 runs (9 atoms, 6 steps): 14 s (240 k-points) and 29 s (588 k-points) on 16 vCPUs (AMD EPYC).", "r²SCAN single point with band energies (9 atoms, 300 k-points, bands at 369 k-points): 20 s on 16 vCPUs (AMD EPYC).", "r²SCAN single point with density of states (9 atoms, 144 k-points, 1,152-point k-mesh for the density of states): 16 s on 16 vCPUs (AMD EPYC).", "r²SCAN+SOC single point with density of states (9 atoms, 144 k-points, 1,152-point k-mesh for the density of states): 43 s on 16 vCPUs (AMD EPYC).", "Together these used 70 vCPU-minutes."]}}